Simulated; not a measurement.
{"title": "On α-cristobalite SiO₂(101) with 4.9 F per nm², one Si atom takes 1 Cl in exchange for the surface's halide", "sort": "ligand exchange", "process": "A model of a step in thermal atomic layer etching. Materials and reagents are varied systematically, so this pair needn't be a known or workable etch.", "surface": "α-cristobalite SiO₂(101) with 4.9 F per nm². The reacting atom is one of the top Si atoms, chosen for its bonds to F. It starts with 3 O and 1 F as neighbours, of which 1 F is terminal.", "notation": "Each energy is that of its equation's right side less the left, so it's negative where energy is released. What isn't in square brackets is a gas.", "series": [{"series": "On fluorides and fluorinated surfaces, a metal atom takes 1 Cl in exchange for the surface's halide", "what_changes": "the surface", "here": "α-cristobalite SiO₂(101) with 4.9 F per nm²"}, {"series": "On α-cristobalite SiO₂(101) with 4.9 F per nm², one Si atom takes 1 of an anionic ligand in exchange for the surface's halide", "what_changes": "the ligand", "here": "Cl"}], "method": {"slab": "The slab was cut from the bulk crystal, with two sheets of tetrahedra. Its lowest layers are held at the bulk's places, and their cut bonds are capped with H. Its top was annealed with the learned potential PET-MAD-S 1.6, and r²SCAN+rVV10 then chose among several forms. For this record DFT relaxed all but the 40 held atoms of the slab's 104 (Si₃₂H₈O₅₆F₈), in a periodic cell of 12.86 by 12.86 Å at 99° (1.63 nm²) that is 27.5 Å high.", "dft": "Plane-wave PAW DFT in our DFT code, with a cutoff of 570 eV (around which the plane waves fade out), the Γ point alone, Gaussian smearing of 0.02 eV and a dipole correction. Each gas is one molecule in a box, at the same cutoff. Structures were converged on r²SCAN+rVV10's own forces, to 0.03 eV/Å unless a doubt says otherwise, by our optimiser, in which a learned potential only chooses the next point. Each energy is then a single point with a search for lower electronic states, magnetic ones included. The values in HSE06-D3(BJ), rev-vdW-DF2, RPBE and ωB97M-V are such single points on r²SCAN+rVV10's structures, and not those methods' own minima or saddles. RPBE has no dispersion term, so can put a state that dispersion binds, as it does a large adsorbed molecule, far too high.", "search": "Each changed surface was searched with the potential PET-MAD-S 1.6, learned from r²SCAN without spin, with D3(BJ) added, in 144 relaxations from random starts, short hot dynamics, ligands placed anew and hops of anions. Only forms in which every ligand is whole and bonded to the reacting atom, and no other metal atom has moved by over 1.6 Å, were counted. Molecules' shapes and spins were searched with the learned potential OrbMol-v2. DFT relaxed the lowest one or few of each, and its own lowest is given. A lower form may exist."}, "known_errors": ["This sort missed our check against the temperatures at which chlorosilanes and TiCl₄ begin to etch fluoride powders, which tests only an order. Over 17 cases, the energy of an atom's whole removal from one flat face in r²SCAN+rVV10 put 28 of 38 like pairs (74%) in the measured order, where the mark was 75% and chance gives 50%. Those cases rest on seven slabs, and no other ligand or sort of surface was tested.", "A search with twice the effort and another seed led DFT to a form of one of the changed surfaces over 0.1 eV lower in 11 of 46 repeated cases (by up to 1.33 eV). Those repeats were made without any deeper search. On halides, slabs with 1.5 to 2.1 times the atoms changed 12 cases' energies by 0.076 eV on average (2.1% of their mean size), and by at most 0.22. VASP, on the same structures and where it found the same total moments, changed 26 cases' energies by 0.035 eV on average (1.3% of their mean size), and by at most 0.18. A finer k-mesh changed 24 cases' energies by 0.007 eV on average (0.2% of their mean size), and by at most 0.08.", "With two or more ligands on the atom, one search alone can miss a far lower form. ", "Molecules and crystals passed our check of the changes between like cases, against measured or tabulated enthalpies, which include the vibrations that these energies lack. r²SCAN+rVV10's mean errors, with their shares of the enthalpies' mean size, were 0.17 eV (5%) for 19 sublimations of halides, 0.10 eV (9%) for 13 gaseous dimers and adducts, 0.31 eV (33%) for 9 gas reactions that each exchange two to four F for Cl (half of it from InF₃ alone) and 0.33 eV (35%) for 4 reactions that form gaseous acetylacetonates. In the first two groups its values mostly lie above the enthalpies. On r²SCAN+rVV10's structures the four shares were 4, 8, 50 and 52% in HSE06-D3(BJ); 11, 10, 39 and 46% in rev-vdW-DF2; 43, 42, 41 and 53% in RPBE; 4, 5, 35 and 24% in ωB97M-V.", "Energies are electronic ones, extrapolated to no smearing, with no zero-point, thermal or entropy terms and no spin–orbit coupling. They hold for this slab and coverage, and the slab's size wasn't varied for this case.", "These are differences between minima. No barrier was calculated, nor any decomposition of the ligands, and each gas is the one written molecule, though some would condense or form larger ones."], "values": [{"quantity": "energy to take up the last ligand from its acid", "definition": "[the starting surface] + HCl → [the surface with 1 Cl on its Si atom and 1 F fewer] + HF", "eV": {"r²SCAN+rVV10": 0.54, "HSE06-D3(BJ)": 0.42, "rev-vdW-DF2": 0.48, "RPBE": 0.52, "ωB97M-V": 0.5}, "agreement": "The 4 methods with dispersion agree on the sign, and span 0.12 eV, or 22% of r²SCAN+rVV10's value. RPBE, without dispersion, has the same sign as r²SCAN+rVV10."}, {"quantity": "energy to take up the last ligand from another reagent", "definition": "[the starting surface] + SiCl₄ → [the surface with 1 Cl on its Si atom and 1 F fewer] + SiFCl₃", "eV": {"r²SCAN+rVV10": -0.01, "HSE06-D3(BJ)": -0.02, "rev-vdW-DF2": 0.0, "RPBE": 0.06, "ωB97M-V": -0.02}, "agreement": "The 4 methods with dispersion span 0.02 eV."}], "states": {"about": "All of these are r²SCAN+rVV10's, unless a key names another method. An atom's number is its place in the cell, and a bonded neighbour is any atom within about 1.3 times the sum of the covalent radii. A slab's gap and edges are those of the whole thin slab at its k-points, surface states and underside included, so they aren't the material's own. The dipole is the whole cell's, and is positive where its positive end is on top. Numbers differ from state to state. Positions are those of the reacting atom, its ligands and their bonded neighbours, or of the atoms around a vacancy, with the vacuum along +z.", "each": [{"state": "the starting surface", "formula": "Si₃₂H₈O₅₆F₈", "bonded_neighbours_Å": {"Si82": "F102 1.57, O86 1.61, O80 1.61, O58 1.62"}, "bonds_that_tie_it_to_the_surface_Å": {"Si82": [1.61, 1.61, 1.62]}, "bader_charges_e": {"Si82": 3.37}, "gap_eV": {"r²SCAN+rVV10": 7.07, "HSE06-D3(BJ)": 8.23}, "band_edges_from_the_vacuum_eV": {"r²SCAN+rVV10": {"highest_filled": -9.39, "lowest_empty": -2.32}, "HSE06-D3(BJ)": {"highest_filled": -10.29, "lowest_empty": -2.06}}, "dipole_e_Å": -1.07, "positions_Å": "O58 3.66 1.54 11.73; O80 2.19 3.58 12.39; Si82 3.50 2.74 12.79; O86 4.80 3.69 12.83; F102 3.30 2.15 14.23"}, {"state": "the surface with 1 Cl on its Si atom and 1 F fewer", "formula": "Si₃₂H₈O₅₆ClF₇", "bonded_neighbours_Å": {"Si82": "O86 1.61, O80 1.61, O58 1.62, Cl104 2.01"}, "bonds_that_tie_it_to_the_surface_Å": {"Si82": [1.61, 1.61, 1.62]}, "ligands'_bonds_to_metal_atoms_Å": ["Cl: Cl104–Si82 2.01"], "rise_from_its_starting_place_Å": 0.02, "bader_charges_e": {"Si82": 3.3, "Cl104": -0.77}, "gap_eV": {"r²SCAN+rVV10": 6.83, "HSE06-D3(BJ)": 7.82}, "band_edges_from_the_vacuum_eV": {"r²SCAN+rVV10": {"highest_filled": -9.06, "lowest_empty": -2.23}, "HSE06-D3(BJ)": {"highest_filled": -9.8, "lowest_empty": -1.97}}, "dipole_e_Å": -0.99, "positions_Å": "O58 3.68 1.57 11.71; O80 2.21 3.61 12.38; Si82 3.50 2.74 12.81; O86 4.80 3.70 12.84; Cl104 3.22 1.95 14.64"}, {"state": "HCl", "formula": "HCl", "bonded_neighbours_Å": {"H1": "Cl2 1.28"}, "bader_charges_e": {"H1": 0.29, "Cl2": -0.29}}, {"state": "HF", "formula": "HF", "bonded_neighbours_Å": {"H1": "F2 0.92"}, "bader_charges_e": {"H1": 0.72, "F2": -0.72}}, {"state": "SiCl₄", "formula": "SiCl₄", "bonded_neighbours_Å": {"Si1": "Cl3 2.02, Cl2 2.02, Cl5 2.02, Cl4 2.02"}, "bader_charges_e": {"Si1": 3.03, "Cl5": -0.76}}, {"state": "SiFCl₃", "formula": "SiCl₃F", "bonded_neighbours_Å": {"Si1": "F2 1.57, Cl3 2.01, Cl4 2.01, Cl5 2.01"}, "bader_charges_e": {"Si1": 3.14, "F2": -0.86, "Cl5": -0.76}}]}, "run_times": ["r²SCAN+rVV10 relaxation in our DFT code, with the learned potential PET-MAD choosing the steps, 2 runs (104 atoms): 38 to 62 s each on 16 vCPUs (AMD EPYC).", "r²SCAN+rVV10 single point in our DFT code, with a search for lower electronic states, 2 runs (104 atoms): 71 to 92 s each on 16 vCPUs (AMD EPYC).", "search for low forms with the learned potential PET-MAD and D3(BJ) (104 atoms): 2,280 s on 32 vCPUs (AMD EPYC).", "rev-vdW-DF2 single point in our DFT code, with a search for lower electronic states, 2 runs (104 atoms): 32 to 58 s each on 16 vCPUs (AMD EPYC).", "RPBE single point in our DFT code, with a search for lower electronic states, 2 runs (104 atoms): 24 to 37 s each on 16 vCPUs (AMD EPYC).", "HSE06-D3(BJ) single point in our DFT code, with a search for lower electronic states (104 atoms): 127 s on 16 vCPUs (AMD EPYC).", "ωB97M-V single point in our DFT code, with a search for lower electronic states (104 atoms): 360 s on 16 vCPUs (AMD EPYC).", "search for low forms with the learned potential PET-MAD and D3(BJ) (104 atoms): 664 s on 16 vCPUs (AMD EPYC).", "HSE06-D3(BJ) single point in our DFT code, with a search for lower electronic states (104 atoms): 18 s on one H200.", "ωB97M-V single point in our DFT code, with a search for lower electronic states (104 atoms): 30 s on one H200.", "search for a molecule's low forms with the learned potential OrbMol-v2, 4 runs (2 to 5 atoms): 9 to 18 s each on 8 vCPUs (AMD EPYC).", "r²SCAN+rVV10 relaxation of a molecule in our DFT code, with the learned potential OrbMol-v2 choosing the steps, 4 runs (2 to 5 atoms): 12 to 17 s each on 16 vCPUs (AMD EPYC).", "r²SCAN+rVV10 single point of a molecule in our DFT code, with a search for lower electronic states, 4 runs (2 to 5 atoms): 31 to 37 s each on 8 vCPUs (AMD EPYC).", "rev-vdW-DF2 single point of a molecule in our DFT code, with a search for lower electronic states, 4 runs (2 to 5 atoms): 18 to 26 s each on 8 vCPUs (AMD EPYC).", "RPBE single point of a molecule in our DFT code, with a search for lower electronic states, 4 runs (2 to 5 atoms): 9 to 12 s each on 8 vCPUs (AMD EPYC).", "HSE06-D3(BJ) single point of a molecule in our DFT code, with a search for lower electronic states, 4 runs (2 to 5 atoms): 17 to 28 s each on 8 vCPUs (AMD EPYC).", "ωB97M-V single point of a molecule in our DFT code, with a search for lower electronic states, 4 runs (2 to 5 atoms): 60 to 99 s each on 8 vCPUs (AMD EPYC)."]}